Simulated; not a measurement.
{"formula": "Zr4AuN2", "space_group": "Cmcm", "property": "electric field gradients and quadrupole couplings", "method": {"name": "r²SCAN", "program": "dft", "known_error": "These runs use's own PAW data, which differ from the ground state's."}, "notes": ["The gradients are for atoms at rest. Vzz is the tensor's principal value of largest size. A coupling is the size of eQVzz/h, for the isotope's tabulated quadrupole moment Q (Stone, IAEA, INDC(NDS)-0833, 2021). A site's number counts its element's sites in the structure's order.", "Spin–orbit coupling is left out, which can move the gradients at and beside Au. In our tests it moved some heavy elements' by next to nothing, and Bi's in Bi₂Se₃ by over half."], "caution": "Some of these results are doubtful; see the notes after them.", "structure": {"cell": {"a": 3.357, "b": 11.281, "c": 11.863}, "sites": [["Zr", "4a", 0, 0, 0], ["Zr", "4c", 0, 0.4192, 0.25], ["Zr", "8f", 0, 0.2596, 0.6033], ["Au", "4c", 0, 0.115, 0.25], ["N", "8f", 0, 0.3678, 0.0613]], "relaxed_in": "r²SCAN", "starting_structure": "a calculated one from the Alexandria database"}, "values": {"sites": {"Zr1": {"Vzz_1e21_V_per_m2": 4.87, "asymmetry": 0.19, "isotope": "91Zr", "quadrupole_coupling_size_MHz": 20.7, "highest_NQR_line_MHz": 6.18}, "Zr2": {"Vzz_1e21_V_per_m2": 3.71, "asymmetry": 0.01, "isotope": "91Zr", "quadrupole_coupling_size_MHz": 15.8, "highest_NQR_line_MHz": 4.73}, "Zr3": {"Vzz_1e21_V_per_m2": 1.87, "asymmetry": 0.38, "isotope": "91Zr", "quadrupole_coupling_size_MHz": 7.96, "highest_NQR_line_MHz": 2.32}, "Au": {"Vzz_1e21_V_per_m2": 29.1, "asymmetry": 0.38, "Vzz_axis": "along a", "isotope": "197Au", "quadrupole_coupling_size_MHz": 384, "highest_NQR_line_MHz": 197}, "N": {"Vzz_1e21_V_per_m2": 0.29, "asymmetry": 0.49, "isotope": "14N", "quadrupole_coupling_size_MHz": 0.143, "highest_NQR_line_MHz": 0.125}}}, "ground_state": {"method": "r²SCAN", "program": "dft", "energy_above_hull_meV_per_atom": 31, "magnetic_order": "none"}, "notes_on_the_results": {"notes": ["By Löwdin's projections in the DFT code, Au's d orbitals hold 9.46 electrons, and dxy + dx²−y² − (dxz + dyz)/2 − dz² is −0.02, with z along the axis of Vzz. These counts move charge from anions to cations, so they compare only between sites with like neighbours, and to about 0.03 electron. A positive imbalance makes Vzz more positive, but uneven p orbitals, which aren't counted, often outweigh it.", "The gradient at Au is less sure than the known error says. Those of linear gold(I) were 11 to 38% too small, and those of square-planar gold(III) up to 1.9 mm/s off, most of all where the measured one is near zero.", "At Zr1, Zr2, Zr3 and N, a coarser mesh of k-points may change the gradient by up to a quarter, or by 0.04 × 10²¹ V/m² where it is small."]}, "run_times": {"this_property": ["r²SCAN single point with electric field gradients (14 atoms, 882 k-points): 4.0 min on 4 vCPUs (Intel Xeon).", "r²SCAN single point with electric field gradients on a coarser k-mesh as a check (14 atoms, 450 k-points): 60 s on 4 vCPUs (Intel Xeon).", "r²SCAN single point (14 atoms, 450 k-points): 14 s on 16 vCPUs (AMD EPYC).", "Together these used 24 vCPU-minutes."]}}